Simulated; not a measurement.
{"formula": "HfN", "space_group": "Fm-3m", "property": "relaxed structure and ground state", "method": {"name": "revPBE", "program": "dft", "in_general": "The crystal is relaxed with density functional theory in a plane-wave PAW code, using revPBE, a GGA functional, with spin. DFT starts from a learned potential's guess (PET-MAD or PET-OMat) where that lies near the starting structure, and from the starting structure too where the guess goes far. A few collinear magnetic orders are tried wherever a moment survives, and the relaxation keeps the starting symmetry unless such an order lowers it. All this is at 0 K, for perfectly ordered crystals, without zero-point energy, spin–orbit coupling, a Hubbard U or long-range dispersion forces."}, "values": {"volume_Å3_per_atom": 11.9, "density_g_per_cm3": 13.43, "formation_energy_eV_per_atom": -1.495, "band_gap_eV": 0.0, "magnetic_order": "none"}, "structure": {"cell": {"a": 4.567}, "sites": [["Hf", "4a", 0, 0, 0], ["N", "4b", 0.5, 0.5, 0.5]], "relaxed_in": "revPBE", "starting_structure": "a measured one from the Crystallography Open Database", "before_relaxation": {"space_group": "Fm-3m", "cell": {"a": 4.518}, "sites": [["Hf", "4a", 0, 0, 0], ["N", "4b", 0.5, 0.5, 0.5]]}}, "measured": ["Measured at an unlisted temperature: a = 4.518 Å (Rudy, Metallurgical Transactions 1, 1249, 1970; COD 1539063). The relaxed volume is 3.3% larger."], "notes_on_the_results": {"notes": ["Relaxed HfN: space group Fm-3m, 2 atoms in the primitive cell, 11.90 Å³ per atom, 13.43 g/cm³", "Neighbours: Hf has 6 N at 2.28 Å and 12 Hf at 3.23 Å [HfN₆ octahedron]. N has 6 Hf at 2.28 Å.", "Formation energy: −1.495 eV per atom, from hcp Hf (space group P6_3/mmc) and N₂ molecules.", "Magnetism: no moments. No lower state came from starting with parallel spins.", "Band gap (revPBE): none, so it is a metal. The density of states at the Fermi level, averaged over about 0.1 eV, is 0.32 per eV per atom."]}, "run_times": {"this_calculation": ["revPBE single point, 4 runs (2 atoms): from 3 s (7×7×7 k-mesh, spin-polarised) to 7 s (13×13×13 k-mesh, spin-polarised, light settings) on 4 vCPUs (Intel Xeon), summing to 16 s.", "revPBE relaxation, 2 runs (2 atoms): 15 s (21×21×21 k-mesh, 3 steps) and 18 s (16×16×16 k-mesh, 5 steps) on 4 vCPUs (Intel Xeon).", "revPBE single point with band energies (2 atoms, 12×12×12 k-mesh, bands at 256 k-points): 7 s on 4 vCPUs (Intel Xeon).", "Together these used 3.7 vCPU-minutes."]}}